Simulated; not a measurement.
{"formula": "SrAg2NpBr8", "space_group": "P-1", "property": "refractive index and optical absorption", "method": {"name": "r²SCAN+rVV10 by independent particles, moved to HSE06's gap, without excitons, local fields, phonons or spin–orbit coupling", "program": "dft", "known_error": "We have no test on magnets, and in our tests on 54 other crystals with direct gaps over 1.2 eV, it missed the refractive index measured below the gap by 3% on average."}, "notes": ["Spin–orbit coupling, which is left out, splits a partly filled f shell, and may change the gap and this spectrum markedly.", "The onsets share the error of HSE06's gap. We have no test on such magnets, and in our tests on four magnetic dioxides of actinides HSE06 missed the measured gap by 0.3 eV on average.", "Coordinates of k are in the reciprocal axes of the conventional cell.", "The remaining notes are on the crystal's structure and ground state.", "A partly filled 5f shell has several states in r²SCAN, and a calculation can end in one that is up to 0.1 eV per atom above the lowest, with another gap and another ranking of the magnetic orders.", "The ground state's moments on neptunium are the spins alone, without the orbital moments that spin–orbit coupling brings. The real moments on neptunium, and their order, may be quite different, or they may vanish.", "r²SCAN puts the filled 5f levels of neptunium too high and the empty ones too low, so the real gap may be much wider than r²SCAN's, as it was by 1.5 to 2 eV in our tests of three dioxides.", "r²SCAN+rVV10 can choose the wrong magnetic order, or give one to a crystal that really has none."], "caution": "Some of these results are doubtful; see the notes after them.", "values": {"refractive_index_at_long_wavelengths": 1.98, "electronic_permittivity": 3.9, "refractive_index_at_589_nm": 2.16, "refractive_index_at_589_nm_by_polarisation": {"at 33° from b": 2.02, "at 23° from c": 2.11, "at 43° from a": 2.34}, "birefringence_at_long_wavelengths": 0.099, "birefringence_at_589_nm": 0.316, "abbe_number": null, "onset_of_direct_absorption_at_1_per_μm_eV": 2.08, "onset_above_band_gap_eV": 0.03, "onset_of_direct_absorption_at_10_per_μm_eV": 4.63, "direct_absorption_at_589_nm_per_μm": 2.0, "efficiency_of_an_ideal_solar_cell_0.5_μm_thick_by_direct_absorption_percent": 19.1}, "structure": {"cell": {"a": 6.76, "b": 6.863, "c": 8.874, "alpha": 70.9, "beta": 89.62, "gamma": 78.57}, "sites": [["Ag", "2i", 0.5102, 0.2908, 0.1926], ["Sr", "1a", 0, 0, 0], ["Np", "1b", 0, 0, 0.5], ["Br", "2i", 0.0833, 0.2758, 0.2029], ["Br", "2i", 0.1296, 0.232, 0.6674], ["Br", "2i", 0.3794, 0.7601, 0.5147], ["Br", "2i", 0.4196, 0.7389, 0.0879]], "relaxed_in": "r²SCAN+rVV10", "starting_structure": "a calculated one from the Alexandria database"}, "ground_state": {"method": "r²SCAN+rVV10", "program": "dft", "energy_above_hull_meV_per_atom": 40, "magnetic_order": "ferromagnetic", "kind_of_order_is_decided_in_this_method": false}, "notes_on_the_results": {"notes": ["Every transition is moved up by 1.05 eV, which makes the least direct gap 2.08 eV, as in HSE06. The band gap in HSE06 is 2.05 eV, and without phonons nothing is absorbed between the two.", "The transition across r²SCAN+rVV10's least direct gap, at the zone-boundary point k = (0.5, 0.5, 0.5), is weak: its Kane energy 2|p|²/m is 0.03 eV, as a mean over polarisations. No transition at that point up to 3.0 eV higher has a mean Kane energy of 1 eV.", "Some polarisation reaches 1 per μm at 2.08 eV, and at 2.37 eV all of them do, a spread of 0.29 eV. The first polarisation lies at 54° from a and the last at 27° from b, 80° apart.", "Up to 9 eV, the mean ε₂, smoothed by 0.1 eV, has peaks of 0.51 at 2.3 eV, 0.71 at 3.3 eV and 2.8 at 5.6 eV.", "Light of 589 nm lies above the direct gap, so the index there is the real part of a complex one, which we haven't tested and which can change fast with the wavelength. The mean index doesn't rise from 656 nm to 486, where it is 2.07 and 2.04, so it has no Abbe number.", "Sunlight (AM1.5G) offers 13.4 mA/cm² above the band gap of 2.05 eV, of which a film 500 nm thick on a mirror, with no reflection at its front, absorbs 11.8. With only the radiative loss of a perfect absorber with that gap, a film's efficiency would be 19.1%. That is as uncertain as the absorption near the edge.", "The shift exceeds the gap that it corrects, so the strength of the absorption near the edge is uncertain. Where that absorption is strong, the index is uncertain too, even at long wavelengths. In a magnet one shift for all transitions is crude, and those within an ion's own shell, which colour many such crystals, are missing. With Np, spin–orbit coupling could lower the edge by anything from almost nothing to about 1.2 eV, and no value from this spectrum is corrected for that. If p, d or f levels of Np form a band edge, spin–orbit coupling mixes them, which can brighten a weak or forbidden transition, though not one that parity forbids, and can shrink the spread between polarisations. r²SCAN+rVV10 misplaces the f levels of Np, so the transitions from or to them are unreliable.", "The remaining notes are on the crystal's structure and ground state.", "The magnetic order is undecided, since the lowest states are too close to rank with confidence."]}, "run_times": {"this_property": ["HSE06 single point with band energies, 2 runs (12 atoms, 18 k-points, bands at 9 k-points, spin-polarised): 8.3 to 11 min each on 16 vCPUs (Intel Xeon).", "PBEsol+U single point, 2 runs (12 atoms, 12 k-points, spin-polarised): 28 s to 2.4 min each on 4 vCPUs (Intel Xeon).", "PBEsol+U search for the lowest filling of the orbitals (12 atoms, 12 k-points, spin-polarised, light settings): 86 s on 4 vCPUs (Intel Xeon).", "r²SCAN+rVV10 single point with independent-particle optics, 2 runs (12 atoms, 120 k-points, spin-polarised): 2.7 min (1 k-point for the optics, 37 empty bands) and 7.5 min (84 empty bands, k·p interpolation between the k-points) on 16 vCPUs.", "Together these used 8.1 vCPU-hours."]}}